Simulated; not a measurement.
{"film": "amorphous InGaZnO₄ (cooled at 270 K/ps)", "defect": "one added H", "method": "Plane-wave PAW DFT in VASP 6.6.1, with the potentials In_d, Ga_d_GW, Zn, O and H, at 450 eV, in a periodic amorphous cell of about 72 metal atoms, made self-consistent at the one k-point (¼, ¼, ¼). Each run begins with a rough one in PBEsol, which in a charged cell gives a BRMIX warning, as it starts from neutral atoms. Every run is a single point at a structure that r²SCAN relaxed in our DFT code, in a cell that a learned potential had quenched. A defect's structure is a minimum from a search about one site. It needn't be the lowest there, nor its charge the stable one. The cell has one defect for about 100 O, and a uniform background cancels any charge. Its O are matched to the perfect film's by the least movement, which also names any vacant site, and a distance from the defect is from the nearest of that site and its H. r²SCAN and LAK are meta-GGAs, and HSE06 is a screened hybrid. A quadrupole coupling, as NMR sees it, is C_Q = eQV_zz/h, where V_zz is the largest principal value in size of the electric field gradient at the nucleus, with the atoms at rest and no spin. η is that tensor's asymmetry, from 0 to 1, and near 1 the sign of C_Q means little. Q is 2.85783 for ²H, −25.58 for ¹⁷O, 772 for ¹¹⁵In, 107 for ⁷¹Ga and 122 for ⁶⁷Zn, in mb (Pyykkö, Mol. Phys. 116, 1328, 2018), the last good to 8%. The cores are frozen, so their polarisation is left out. The atoms described are any H, any hydroxyl's O, the nearest metal to any H on metal and, where electrons are trapped, the nearby metal or pair of metals whose spheres gain most s electrons in r²SCAN. Beside an H, those must also match the metals that hold the electrons in our DFT code. If that leaves no O or no metal, the most changed one is added, which is that within 4 Å whose 1s level the defect moves most, up or down. In, Ga and Zn count as bonded to O within 2.65, 2.35 and 2.5 Å, and to H within 2.45, 2.2 and 2.25, and H to O within 1.3.", "film's_making": "The film is modelled by 8 cubic, periodic and stoichiometric cells of 168 atoms, with no surface and no hydrogen of their own. A learned potential cooled each from a melt, at 270 K/ps from 1,900 to 700 K, at no pressure. r²SCAN relaxed the cells to zero pressure, though a cube keeps a shear stress of about 1 GPa, and aged them: it put a vacancy (neutral, and +2) or a proton at each O, or a hydride beside each metal atom, relaxed, undid that and relaxed again, and kept any form that was over 0.04 eV lower with no O–O or metal–metal bond. A wider search can still find lower ones. A sputtered or ALD film isn't made so, and its structure may differ.", "known_errors": "Against PySCF's r²SCAN with all electrons in 11 small molecules, the gradients at In, Ga and Zn were on average 10 to 12% too small with the usual potentials, and 2 to 4% with semicore ones, which free the next s and p shells. With either they were about 4% too small at O, and 3% too large at H. In four cells of amorphous InGaZnO₄, semicore potentials raised In's by 10%, Ga's by 9% and Zn's by 4%. No value here is corrected for that. In five defects' cells with the usual potentials, a cutoff of 600 eV or four k-points moved an element's in r²SCAN by under 1% on average. No larger cell was tried, and no second code has repeated a film.", "lab_check": "Against seven measured couplings of Zn, Ga and O in crystalline oxides and hydroxides, r²SCAN's median miss was 20%, which misses our bar of 15%, LAK's 20% and HSE06's 18%. r²SCAN's were 20 to 26% too small at three Ga, 43% at the one Zn, and up to 17% too large at three O. With semicore potentials, which we tried afterwards, its median miss was 18%. We found none at In or H, or in a film.", "series": "Quadrupole couplings: added H atoms in amorphous InGaZnO₄ (cooled at 270 K/ps)", "cell": {"name": "cell 6, site 136", "atoms_with_no_defect": "In24 Ga24 Zn24 O96", "side_Å": 12.91, "film's_density_g/cm³": 5.75}, "charge": "−1", "hydrogen_is": "H on metal", "atoms_within_4_Å_of_the_defect_or_described_below,_by_their_numbers_in_this_cell,_xyz_in_Å": "H 168: 0.00 0.00 0.00; Ga 37: -0.01 1.60 -0.48; Ga 40: -1.58 -0.51 0.71; O 86: -1.70 1.35 0.69; O 87: -0.31 -2.18 0.83; O 155: 1.68 1.08 -1.32; Ga 45: 1.03 -1.36 1.83; O 123: 2.31 -1.10 0.49; O 136: -0.15 -1.31 -2.35; O 84: -2.44 -0.93 -0.83; O 156: 0.17 -0.07 2.77; In 12: 0.93 -2.47 -0.92; O 137: 0.71 2.95 0.57; O 154: -0.51 2.28 -2.15; Ga 44: -1.94 -0.47 -2.54; In 3: 3.30 0.76 -0.11; O 120: -2.56 -1.36 2.07; Zn 50: 1.43 2.17 -2.83; O 164: 3.09 1.20 2.10; Ga 43: 0.52 -0.50 -3.89", "about_this_form": ["This form came from a search for H on metal, which usually isn't the lowest at this charge: in r²SCAN a hydroxyl beside a metal–metal bond is often lower.", "The film doesn't go back once this defect is undone, so its changes include a lasting rearrangement."], "nuclei": [{"nucleus": "²H of atom 168", "is": "an H on metal", "neighbours_(and_how_many_O_each_metal_has)": "Ga at 1.67 Å (4 O), Ga at 1.81 Å (4 O); nearest O at 2.28 and 2.35 Å", "C_Q_MHz": {"r²SCAN": 0.053, "LAK": 0.055, "HSE06": 0.055}, "η": {"r²SCAN": 0.68, "LAK": 0.68, "HSE06": 0.67}}, {"nucleus": "¹⁷O of atom 87", "is": "the most changed O within 4 Å", "neighbours_(and_how_many_O_each_metal_has)": "Ga at 1.86 Å (4 O), Ga at 2.10 Å (4 O), In at 2.16 Å (6 O), In at 2.23 Å (6 O)", "from_the_defect_Å": 2.35, "in_the_perfect_film": "Ga at 1.81 Å (4 O), In at 2.09 Å (6 O), In at 2.14 Å (6 O)", "moved_from_there_Å": 0.14, "in_the_perfect_film_in_r²SCAN": {"C_Q_MHz": 4.77, "η": 0.33}, "C_Q_MHz": {"r²SCAN": 1.7, "LAK": 1.61, "HSE06": 1.84}, "η": {"r²SCAN": 0.79, "LAK": 0.86, "HSE06": 0.7}}, {"nucleus": "⁷¹Ga of atom 37", "is": "the nearest metal to an H on metal", "neighbours": "O at 1.85, 1.87, 1.96 and 2.06 Å; H at 1.67 Å; nearest metal Zn at 2.82 Å", "from_the_defect_Å": 1.67, "in_the_perfect_film": "O at 1.84, 1.84, 1.85 and 1.85 Å; nearest metal Zn at 2.74 Å", "moved_from_there_Å": 0.2, "in_the_perfect_film_in_r²SCAN": {"C_Q_MHz": 18.9, "η": 0.49}, "C_Q_MHz": {"r²SCAN": 7.3, "LAK": 7.5, "HSE06": 7.5}, "η": {"r²SCAN": 0.62, "LAK": 0.6, "HSE06": 0.54}}], "other_atoms_within_4_Å": {"columns": "the atom (and its neighbours), its distance from the defect in Å, C_Q in MHz in the perfect film in r²SCAN, the same here in r²SCAN, LAK and HSE06, and η here in r²SCAN", "rows": ["Ga 40 (4 O and 1 H, was 4 O) 1.81 31.4 16.4 16.4 17.0 0.57", "O 86 (InGa2) 2.28 6.08 5.38 4.95 5.61 0.25", "O 155 (InGaZn) 2.39 4.36 4.51 4.15 4.67 0.43", "Ga 45 (4 O) 2.50 21.0 19.2 19.1 20.0 0.56", "O 123 (In3Ga) 2.60 -2.46 -2.52 -2.44 -2.56 0.81", "O 136 (InGa2) 2.70 5.35 5.30 4.94 5.52 0.34", "O 84 (InGa2) 2.74 5.27 5.32 4.91 5.57 0.26", "O 156 (InGaZn) 2.78 4.36 4.05 3.86 4.13 0.17", "In 12 (6 O) 2.80 190 173 169 182 0.47", "O 137 (Ga2Zn) 3.09 5.26 5.58 5.28 5.74 0.42", "O 154 (Ga2Zn) 3.17 -3.94 -4.37 -4.15 -4.58 0.98", "Ga 44 (5 O) 3.23 18.3 -21.9 -22.1 -22.9 0.96", "In 3 (6 O) 3.39 147 -197 -196 -210 0.60", "O 120 (In2GaZn) 3.56 2.99 -3.37 -3.26 -3.42 0.80", "Zn 50 (4 O) 3.85 28.4 -32.2 -32.6 -33.8 0.51", "O 164 (In2Zn2) 3.92 -2.41 2.15 -2.07 2.29 0.99", "Ga 43 (4 O) 3.95 21.4 21.0 20.9 21.6 0.65"]}, "run_times": ["r²SCAN ground state, with core levels and field gradients, in VASP, 2 runs (168 to 169 atoms): 582 to 670 s each on 16 vCPUs (Intel Xeon).", "LAK ground state, with core levels and field gradients, in VASP (169 atoms): 988 s on 16 vCPUs (AMD EPYC).", "HSE06 ground state, with core levels and field gradients, in VASP (169 atoms): 3,549 s on 16 vCPUs (AMD EPYC)."]}